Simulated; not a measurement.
{"formula": "BaSr4Au2O8", "space_group": "I4/mmm", "property": "point defect", "of": {"defect": "O vacancy"}, "method": {"name": "DD-RSH-CAM supercell at one k-point, with the atoms held where r²SCAN left them after a search in PBEsol, and corrected for its size", "program": "VASP 6.6.1, with our DFT code for the band gap and the permittivities, and pydefect 0.10.1 for the correction", "known_error": "Seven anion vacancies' levels were 0.2 eV from measured ones on average."}, "notes": ["Charges from +2 to 0 were calculated, in a supercell of 60 atoms whose images lie 10.7 Å apart. There, at one mean-value k-point, away from Γ, VASP relaxed six defect structures with PBEsol, and then, with r²SCAN, the best at each charge that the defect held. A relaxation stops, often at its first step in the second functional, once it is predicted to gain under 4 meV more in the first or 8 meV in the second, and that gain is counted. One that runs out of steps may have up to 50 meV left. The size correction (after Kumagai and Oba) uses a static permittivity of 12.4 to 13.4 by axis.", "The remaining notes are on the crystal's structure and ground state.", "In our tests on compounds of Rh, Ir, Pd, Pt or Au with oxygen or a halogen, the gap in r²SCAN was typically 30 to 50% narrower than HSE06's, which may itself be too wide."], "caution": "Some of these results are doubtful; see the notes after them.", "values": {"host_band_gap_eV": 4.4, "stable_charges": [2, 1, 0], "further_charges_may_be_stable": true, "transition_levels": [{"charges": "+2/+1", "above_valence_band_eV": 0.82, "below_conduction_band_eV": 3.58}, {"charges": "+1/0", "above_valence_band_eV": 2.36, "below_conduction_band_eV": 2.04}]}, "structure": {"cell": {"a": 8.434, "c": 6.584}, "sites": [["Ba", "2a", 0, 0, 0], ["Sr", "8h", 0.2784, 0.2784, 0], ["Au", "4d", 0, 0.5, 0.25], ["O", "16n", 0, 0.2603, 0.2432]], "relaxed_in": "r²SCAN", "starting_structure": "a calculated one, made by putting other elements into a structure from the Materials Project or the Crystallography Open Database and relaxing it with the learned potential PET-OMat"}, "ground_state": {"method": "r²SCAN", "program": "our DFT code", "energy_above_hull_meV_per_atom": 0, "magnetic_order": "none"}, "notes_on_the_results": {"notes": ["VASP then ran DD-RSH-CAM on three of the defect's structures and on the perfect cell, with the atoms held. Those are the states that were stable in r²SCAN or might become so, and the hybrid hasn't tested any other charge. The valence-band top is the perfect cell's highest level, moved by r²SCAN's step from its k-point to the true top, and the gap of 4.4 eV is DD-RSH-CAM's by our DFT code. These values leave out spin–orbit coupling, which narrows the ground state's gap by 0.04 eV. DD-RSH-CAM's share of exact exchange falls from 100% at short range to 23% at long range, which is the inverse of the crystal's electronic permittivity, and is half way between at 0.3 Å. Where a band edge is made of d levels whose shell isn't full, DD-RSH-CAM's gap can be far too wide: by 1 to 3 eV in the monoxides from MnO to NiO (Liu et al., 2020, J. Phys.: Condens. Matter 32, 015502). In our tests it is 0.7 eV too wide in TiO₂, whose shell is empty, and in LiCoO₂, whose cobalt has no moment, it is 6.5 eV where HSE06 gives 4.2.", "As the Fermi level rises through the gap, the defect's charge goes from +2 to +1, then 0. (+2/+1) lies 0.82 eV above the valence-band top and 3.58 eV below the conduction-band bottom. (+1/0) lies 2.36 eV above the valence-band top and 2.04 eV below the conduction-band bottom. No negative state was found to be stable in the gap.", "Counting from the valence-band top, the study from r²SCAN's energies, in HSE06's gap of 3.0 eV, has (+2/+1) at 0.35 eV; (+1/0) at 1.37 eV. That puts (+2/+1) 2.66 eV and (+1/0) 1.65 eV below HSE06's conduction-band bottom.", "At a charge of +2, its nearest Au (at first 2.02 Å away) moves about 0.05 Å outwards. At a charge of +1, with one unpaired electron and 62% of the atoms' spin on one O, its nearest Au (at first 2.02 Å away) moves about 0.1 Å inwards. At a charge of 0, its nearest Au (at first 2.02 Å away) moves about 0.25 Å inwards.", "At a charge of +2, DD-RSH-CAM leaves a force of 1.0 eV/Å, net of any in the perfect cell, on an atom, so that state might gain up to some tenths of an eV by relaxing.", "No run was made at a negative charge, since the search stops where PBEsol shows no level of the defect's own for more electrons, so such a state isn't ruled out.", "In the study in r²SCAN, the last hole at a charge of +2 is bound hardly more deeply, if at all, than one that traps itself in the perfect crystal, which gains perhaps 0.27 eV with its self-interaction avoided. So it may belong or pass to the host, and that charge may not be stable."]}, "run_times": {"this_property": ["Our DFT code, r²SCAN DFPT permittivity and Born charges with their ground state (15 atoms, 4×4×4 k-mesh, further k-points of its own for the field's response): 28 s on 16 vCPUs (AMD EPYC).", "Our DFT code, RPA@r²SCAN dielectric matrix at one q-point with its ground state (15 atoms, 3 k-points, 977 empty bands, 150 eV screening cutoff): 17 s on 16 vCPUs (Intel Xeon).", "Our DFT code, DD-RSH-CAM single point (15 atoms, 45 k-points): 27 s on 16 vCPUs (AMD EPYC).", "Our DFT code, DD-RSH-CAM's screened stand-in single point with band energies (15 atoms, 45 k-points, bands at 1 k-point): 37 s on 16 vCPUs (AMD EPYC).", "Our DFT code, r²SCAN single point (15 atoms, 45 k-points): 9 s on 4 vCPUs (Intel Xeon).", "Our DFT code, HSE06 single point with band energies (15 atoms, 45 k-points, bands at 1 k-point): 44 s on 16 vCPUs (AMD EPYC).", "Our DFT code, r²SCAN single point with band energies (15 atoms, 5×5×5 k-mesh, bands at 4 k-points): 12 s on 4 vCPUs (Intel Xeon).", "Our DFT code, r²SCAN DFPT Γ-point phonons, permittivity and Born charges with their ground state (15 atoms, 4×4×4 k-mesh, further k-points of its own for the field's response): 43 s on 16 vCPUs (AMD EPYC).", "pydefect, finite-size charge corrections, 9 runs: 2 to 3 s each on 4 vCPUs (AMD EPYC), summing to 20 s.", "Its runs, timed or not, include those on the perfect crystal, and the semilocal search for the defect's structures."]}}